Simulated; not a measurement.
{"formula": "Ba2Pd3Cu", "space_group": "R-3m", "property": "optical response and colour of a metal", "method": {"name": "r²SCAN", "program": "dft", "known_error": "In our tests on 21 metals, its reflectance near 633 nm missed the measured one by 4 percentage points in the median, but by 19 to 28 in copper, TiN and AuAl₂, and in an earlier test by 38 in VN."}, "notes": ["The spectrum is that of independent particles, without local fields or spin–orbit coupling. The free electrons' damping isn't calculated, but taken as 0.1 eV. The transitions between bands are smeared by 0.1 eV, and their lifetimes, which would smooth peaks and dips, are left out.", "A reflectance is a flat surface's at normal incidence, and the colour is that of its mirror reflection in daylight. They and ε are means over polarisations. The film is free-standing and has that mean ε, and the sunlight is AM1.5G. The sphere is far smaller than the wavelength, and a value for a range is a mean over photon energy. The dip is the lowest clear local minimum from 390 to 750 nm, and its place is only rough.", "The lowest plasmon is taken as the first energy at which ε₁ rises through zero with an ε₂ under 2, or under 5 if that zero is sharp. The strongest peak of energy loss can lie far higher. Over 8 eV ε₁ often grazes zero, so the plasmon can be many eV wide, and another zero could have counted. Its energy hasn't been tested against measurement."], "structure": {"cell": {"a": 5.789, "c": 13.141}, "sites": [["Ba", "6c", 0, 0, 0.3718], ["Pd", "9d", 0.5, 0, 0.5], ["Cu", "3a", 0, 0, 0]], "relaxed_in": "r²SCAN", "starting_structure": "a guess, made by putting other elements into a known structure and scaling its cell"}, "values": {"unscreened_plasma_energy_of_free_electrons_eV": 3.42, "least_unscreened_plasma_energy_over_polarisations_eV": 3.27, "polarisation_of_plasmon_and_onset": "along c", "lowest_plasmon_eV": 8.44, "interband_onset_eV": null, "reflectance_percent": {"450 nm": 45, "550 nm": 45, "633 nm": 50, "650 nm": 48}, "permittivity_at_633_nm": {"ε1": 4.8, "ε2": 19}, "dip_in_reflectance": {"wavelength_nm": 740, "reflectance_percent": 45}, "interband_ε2": {"0.5 eV": 18, "0.75 eV": 13, "1 eV": 25, "1.25 eV": 22, "1.5 eV": 16, "2 eV": 18, "3 eV": 14, "5 eV": 6.5}, "colour_CIELAB": {"L*": 74, "a*": 2, "b*": 1, "C*": 2}, "sunlight_absorbed_by_an_opaque_piece_percent": 51, "daylight_through_a_10_nm_film_percent": 28, "width_of_hyperbolic_range_eV": 0.0, "absorption_of_a_small_sphere_in_water_um2_per_um3": {"400 to 700 nm": 15, "700 to 1350 nm": 6.1}, "mean_interband_ε2_from_800_to_2500_nm": 19}, "ground_state": {"method": "r²SCAN", "program": "dft", "energy_above_hull_meV_per_atom": 52, "magnetic_order": "none"}, "notes_on_the_results": {"notes": ["The free electrons' plasma energy is 3.42 eV (3.3 across c and 3.7 along c). The plasmon is given for light polarised along c, where the crystal conducts best. That polarisation's ε₁ first rises through zero at 0.75 eV, but with an ε₂ of 15 that is too damped to count as a plasmon. The lowest zero that is sharp, or has little loss, is the plasmon at 8.44 eV. By axis, the lowest plasmons are: 7.89 eV (a zero at 0.68 eV is too damped) across c and none under 8 eV (a zero at 0.75 eV is too damped) along c.", "Up to 8 eV, the mean ε₂ of the transitions between bands has local peaks of 31 at 1.1 eV and 19 at 1.9 eV. For light polarised along c, the ε₂ of the transitions between bands is already over 1 at 0.3 eV, the lowest energy that is looked at, so no onset is given. A clear window, in which it stays under 1 just above the plasmon, is looked for only where the plasmon lies under 5 eV.", "At 633 nm, depending on the polarisation, it reflects 52% across c and 44% along c, a contrast of 9 points by the unrounded values.", "The absorption of a small sphere of it in water has no strong, clear peak between 0.5 and 5 eV, but rises to 82 μm² per μm³ by 5 eV. The sphere's plasmon needs ε₁ near −3.5 and a small ε₂.", "From 3.07 eV to 3.73 eV, ε₁ is negative for one polarisation and positive for another, and that is the widest of several such stretches. But to count as hyperbolic it has to be larger in size than ε₂ in both, and no such range is 0.05 eV wide. Within that stretch it comes nearest at 3.52 eV, where ε is −0.38 + 11i across c and 1.1 + 13i along c."]}, "run_times": {"this_property": ["r²SCAN single point with independent-particle optics (6 atoms, 8×8×8 k-mesh, 109 bands, k·p interpolation between the k-points): 55 s on 4 vCPUs (AMD EPYC)."]}}